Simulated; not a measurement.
{"material": "amorphous SiO₂/largely crystalline HfO₂ with an oxide layer of 75% Nb and 25% Th", "family": "dipole layers between amorphous silica and largely crystalline hafnia", "design": {"dopant": "Nb", "codopant": "Th", "share": 25}, "added_cations_1e14_per_cm2": {"Nb": 5.44, "Th": 1.81}, "method": "Learned potentials made this structure. NEP89 quenched the two films, and PET-MAD relaxed them, and then, with every mass set to 25 u, melted the middle of the stack at 5000 K, held it at 3200 K for 4.5 ps, cooled it to 1400 K in 9 ps and then to 100 K, and relaxed it. r²SCAN at 500 eV (PAW, Γ point, dipole correction) then relaxed it for up to 12 steps, towards 0.12 eV/Å. Atoms tagged 0 stayed where the potentials put them, and those tagged 2 moved as one body. The undoped stacks' and crystalline oxides' values were calculated beforehand in the DFT code, with the same PAW files. A threshold shift is the vacuum step of a blank, which is the same stack with a layer of HfO₂, less this stack's.", "check_against_measurements": "This method missed its check: for six elements, differences between mean shifts were 0.32 V off, where 0.25 was allowed and predicting no change gives 0.44. That supports a large change's direction, and not its size. The other quantities are unchecked. No measured shift was compared for Nb. No measured shift was compared for Th.", "limits": "There is no silicon channel, gate metal or fixed charge, and the layer was put at the interface by hand. The potentials have no explicit long-range electrostatics. PET-MAD's energies favour large dipoles more than r²SCAN's do, so it probably exaggerates differences between layers. The slab's free faces can set its gap. The melt's height is fixed by an assumed volume for each oxide, which the added thickness mostly repeats.", "note": "This is one small glass. Its step scatters from glass to glass by 0.6 to 1.2 V, depending on the layer, so only the mean of many is a prediction. A state's shares are as the DFT code divides it among the atoms, and another division would give other shares.", "zero_of_the_shifts": "The blank only adds HfO₂ to HfO₂, which should shift nothing, yet its vacuum step lies 0.26 ± 0.05 V from that of the stack with no layer, for an unknown cause. So the zero of these shifts is unsure by about that much, and those from the blank were mostly more negative than the measured ones. This layer's mean shift is negative from the blank and positive from the stack with no layer, so the calculation doesn't show which way it moves a threshold.", "threshold_shift_of_all_cells_V": {"mean": -0.131, "standard_error": 0.058, "cells": 126, "mean_from_the_stack_with_no_layer": 0.15}, "r2SCAN": {"vacuum_step_hafnia_less_silica_eV": -1.839, "slab_gap_eV": 3.535, "highest_filled_state_shares": {"O": 0.93, "Si": 0.0, "Hf": 0.0, "Nb": 0.03, "Th": 0.03}, "lowest_empty_state_shares": {"O": 0.32, "Si": 0.02, "Hf": 0.0, "Nb": 0.65, "Th": 0.02}, "threshold_shift_V": -0.088, "largest_force_left_eV_per_angstrom": 0.364, "dopants": {"Nb": {"effective_coordination_number": 4.32, "oxygen_bond_angstrom": 1.898, "share_of_its_oxygens_on_Si": 0.42, "share_of_its_oxygens_on_Hf": 0.25}, "Th": {"effective_coordination_number": 5.38, "oxygen_bond_angstrom": 2.33, "share_of_its_oxygens_on_Si": 0.18, "share_of_its_oxygens_on_Hf": 0.55}}, "Si_O_Si_bridges": 43, "oxygens_on_one_Si": 10, "O_O_bonds": 0}, "structure_from_the_learned_potentials": {"cell_angstrom": [10.5, 10.5, 30.0], "elements": "O O O O Si O O Si Si Si O O Si O O O O Si Si O O O O O Si Si O Si O O O O O Si Si Si O Si Si Si Si O O O O O O Si O O O O O O O O O O Si Si Si O O Si O O Si O O O Si O O O O O Hf O O Hf O O O O Hf O O O O O O O Hf O Hf O Hf O O Hf O O Hf Hf Hf Hf O Hf Hf O O Hf O O Hf O O O O O O Hf Hf O Hf O O O O O Hf Hf Hf O O Hf O Hf O O Hf O O O O Nb O O O Nb O O O O O O O Nb O O Th Nb O Nb Th O O O Nb O O", "tags": "101101000001100010010001011001010111111110001101100101011110111010010001211112222122122111112211122211121112211212122121211121121212222212211222111111111111111111111111111", "positions_angstrom": [[0.844, 6.343, 11.123], [8.428, 9.501, 7.527], [1.266, 2.687, 9.681], [1.379, 3.643, 12.318], [6.46, 1.243, 6.051], [7.554, 1.352, 10.629], [7.334, 5.438, 5.768], [0.918, 10.482, 6.565], [5.293, 10.36, 8.296], [8.407, 6.592, 6.226], [3.147, 2.494, 6.134], [9.038, 5.141, 12.214], [7.446, 8.018, 11.351], [2.041, 4.934, 6.104], [6.105, 4.55, 8.018], [6.341, 0.931, 7.643], [5.232, 10.301, 9.88], [0.314, 2.493, 8.378], [7.405, 8.448, 8.223], [1.848, 9.577, 10.211], [0.814, 1.424, 7.288], [8.409, 8.034, 5.396], [5.873, 8.886, 7.834], [4.743, 5.298, 10.218], [0.693, 5.272, 6.972], [5.33, 10.306, 11.493], [5.621, 1.32, 11.994], [3.574, 0.929, 6.179], [9.287, 2.164, 8.771], [5.259, 2.756, 9.826], [3.861, 0.274, 7.655], [3.854, 9.834, 12.004], [2.281, 0.068, 5.667], [0.49, 9.429, 9.332], [0.773, 9.337, 14.239], [8.298, 5.083, 10.782], [4.504, 8.361, 14.689], [0.24, 6.467, 9.563], [9.089, 1.371, 10.186], [4.606, 6.8, 14.282], [2.316, 10.186, 11.645], [7.872, 6.982, 7.718], [10.147, 10.115, 5.617], [5.003, 0.852, 5.381], [6.36, 9.056, 11.964], [10.298, 7.995, 9.53], [0.218, 3.897, 7.637], [6.367, 2.547, 11.057], [2.1, 1.27, 11.67], [9.927, 5.966, 6.201], [1.153, 6.205, 8.2], [4.905, 6.416, 12.712], [7.592, 0.254, 5.391], [1.341, 9.531, 12.748], [3.555, 4.084, 8.145], [7.533, 3.761, 10.44], [0.365, 7.735, 14.216], [5.854, 3.887, 12.168], [1.058, 2.448, 11.297], [6.264, 4.364, 6.386], [5.526, 5.374, 11.632], [9.859, 10.454, 9.873], [9.355, 5.574, 9.654], [4.898, 4.13, 9.058], [9.979, 2.035, 11.39], [6.743, 2.852, 5.936], [3.355, 4.049, 6.519], [6.993, 6.273, 11.171], [0.94, 9.397, 7.769], [4.732, 4.597, 5.831], [8.635, 9.6, 5.918], [7.6, 8.443, 9.822], [4.543, 9.51, 22.804], [9.803, 0.401, 17.217], [0.567, 4.221, 20.732], [5.842, 4.243, 20.697], [9.606, 4.133, 19.105], [7.312, 0.764, 24.563], [2.014, 9.508, 22.597], [0.772, 2.511, 24.186], [7.311, 7.766, 24.575], [5.549, 5.937, 18.798], [7.311, 4.259, 24.569], [4.868, 4.264, 24.612], [4.271, 0.911, 18.992], [4.868, 7.758, 24.614], [4.547, 2.513, 22.798], [8.388, 7.739, 20.998], [3.074, 2.519, 18.996], [8.353, 4.296, 20.738], [3.13, 4.216, 20.964], [0.558, 2.097, 14.568], [6.016, 2.511, 24.192], [9.79, 9.51, 22.806], [4.327, 4.248, 19.26], [7.639, 8.99, 15.822], [6.94, 2.482, 20.425], [4.869, 0.763, 24.614], [7.262, 6.019, 22.614], [6.015, 9.51, 24.195], [0.258, 5.889, 18.81], [3.155, 7.717, 20.923], [9.735, 0.653, 19.261], [0.766, 6.011, 24.188], [1.7, 2.488, 20.51], [1.854, 9.473, 20.494], [0.447, 9.442, 18.997], [3.428, 7.761, 23.083], [6.011, 6.012, 24.195], [0.656, 0.711, 20.751], [5.989, 3.336, 15.832], [8.675, 7.762, 23.097], [3.183, 0.804, 20.896], [7.261, 9.512, 22.61], [6.91, 6.06, 20.456], [4.545, 6.013, 22.795], [10.124, 4.265, 24.617], [3.304, 5.944, 14.777], [2.065, 7.764, 24.561], [8.385, 0.754, 20.951], [9.791, 6.014, 22.802], [1.646, 5.923, 20.541], [7.117, 9.486, 20.553], [5.882, 0.613, 20.24], [3.431, 4.262, 23.08], [8.258, 2.318, 18.922], [3.402, 9.527, 19.11], [2.018, 2.513, 22.597], [7.102, 0.787, 17.137], [2.065, 4.258, 24.554], [4.176, 7.563, 19.055], [3.433, 0.761, 23.081], [8.679, 4.263, 23.095], [10.124, 0.762, 24.615], [9.794, 2.515, 22.803], [0.77, 9.508, 24.187], [1.246, 4.38, 16.139], [8.682, 0.762, 23.092], [2.064, 0.759, 24.551], [5.837, 7.926, 20.331], [9.711, 7.772, 19.222], [2.015, 6.017, 22.602], [10.122, 7.759, 24.619], [7.267, 2.517, 22.608], [3.878, 4.363, 17.192], [3.667, 9.138, 16.296], [8.089, 6.42, 18.886], [5.744, 6.024, 15.215], [9.622, 7.473, 17.079], [7.383, 2.647, 16.933], [0.254, 2.469, 18.968], [8.339, 9.394, 18.996], [8.807, 7.788, 12.197], [5.65, 2.651, 18.693], [3.292, 3.171, 14.579], [2.991, 5.899, 19.059], [0.271, 5.346, 14.063], [10.287, 6.509, 12.696], [8.363, 2.051, 15.447], [1.989, 9.47, 15.33], [0.974, 6.451, 16.325], [4.415, 4.306, 15.527], [8.459, 4.233, 17.341], [8.625, 0.154, 15.902], [7.193, 7.188, 16.876], [4.068, 0.306, 16.967], [0.632, 7.679, 20.714], [2.754, 7.767, 17.246], [1.374, 3.566, 14.329], [9.912, 10.115, 14.548], [5.264, 8.315, 17.398]]}, "structure_after_r2SCAN": {"cell_angstrom": [10.5, 10.5, 30.0], "elements": "O O O O Si O O Si Si Si O O Si O O O O Si Si O O O O O Si Si O Si O O O O O Si Si Si O Si Si Si Si O O O O O O Si O O O O O O O O O O Si Si Si O O Si O O Si O O O Si O O O O O Hf O O Hf O O O O Hf O O O O O O O Hf O Hf O Hf O O Hf O O Hf Hf Hf Hf O Hf Hf O O Hf O O Hf O O O O O O Hf Hf O Hf O O O O O Hf Hf Hf O O Hf O Hf O O Hf O O O O Nb O O O Nb O O O O O O O Nb O O Th Nb O Nb Th O O O Nb O O", "tags": "101101000001100010010001011001010111111110001101100101011110111010010001211112222122122111112211122211121112211212122121211121121212222212211222111111111111111111111111111", "positions_angstrom": [[0.855, 6.238, 11.089], [8.428, 9.501, 7.527], [1.316, 2.619, 9.637], [1.476, 3.596, 12.182], [6.46, 1.243, 6.051], [7.573, 1.355, 10.621], [7.334, 5.438, 5.768], [0.918, 10.482, 6.565], [5.293, 10.36, 8.296], [8.407, 6.592, 6.226], [3.147, 2.494, 6.134], [9.007, 5.009, 12.168], [7.509, 7.988, 11.346], [2.041, 4.934, 6.104], [6.105, 4.55, 8.018], [6.341, 0.931, 7.643], [5.282, 10.308, 9.88], [0.314, 2.493, 8.378], [7.405, 8.448, 8.223], [1.899, 9.489, 10.179], [0.814, 1.424, 7.288], [8.409, 8.034, 5.396], [5.873, 8.886, 7.834], [4.738, 5.314, 10.174], [0.693, 5.272, 6.972], [5.394, 10.289, 11.489], [5.662, 1.308, 12.002], [3.574, 0.929, 6.179], [9.287, 2.164, 8.771], [5.235, 2.748, 9.829], [3.861, 0.274, 7.655], [3.927, 9.779, 11.973], [2.281, 0.068, 5.667], [0.516, 9.402, 9.334], [0.724, 9.115, 14.112], [8.275, 5.062, 10.731], [4.13, 8.132, 14.602], [0.234, 6.448, 9.552], [9.109, 1.355, 10.178], [4.444, 6.621, 14.139], [2.378, 10.071, 11.618], [7.872, 6.982, 7.718], [10.147, 10.115, 5.617], [5.003, 0.852, 5.381], [6.459, 9.063, 11.978], [10.305, 7.977, 9.544], [0.218, 3.897, 7.637], [6.371, 2.538, 11.034], [2.092, 1.144, 11.635], [9.927, 5.966, 6.201], [1.153, 6.205, 8.2], [4.87, 6.451, 12.573], [7.592, 0.254, 5.391], [1.481, 9.301, 12.716], [3.555, 4.084, 8.145], [7.488, 3.757, 10.39], [0.423, 7.482, 14.165], [5.845, 3.902, 12.155], [1.103, 2.356, 11.235], [6.264, 4.364, 6.386], [5.53, 5.376, 11.569], [9.901, 10.444, 9.876], [9.334, 5.572, 9.62], [4.898, 4.13, 9.058], [10.009, 2.028, 11.364], [6.743, 2.852, 5.936], [3.355, 4.049, 6.519], [7.004, 6.256, 11.132], [0.94, 9.397, 7.769], [4.732, 4.597, 5.831], [8.635, 9.6, 5.918], [7.623, 8.432, 9.819], [4.202, 8.976, 22.479], [9.495, -0.107, 16.89], [0.244, 3.763, 20.415], [5.528, 3.756, 20.406], [9.277, 3.744, 18.892], [6.971, 0.23, 24.239], [1.673, 8.974, 22.273], [0.431, 1.976, 23.862], [6.97, 7.232, 24.251], [5.243, 5.481, 18.544], [6.97, 3.725, 24.245], [4.527, 3.73, 24.288], [3.921, 0.46, 18.77], [4.527, 7.224, 24.29], [4.206, 1.978, 22.474], [8.075, 7.233, 20.675], [2.69, 2.06, 18.67], [8.03, 3.712, 20.555], [2.805, 3.728, 20.648], [0.801, 1.675, 14.215], [5.676, 1.977, 23.868], [9.449, 8.976, 22.482], [4.04, 3.738, 18.943], [7.416, 8.648, 15.35], [6.63, 1.978, 20.076], [4.529, 0.229, 24.29], [6.922, 5.485, 22.29], [5.674, 8.976, 23.871], [0.028, 5.464, 18.551], [2.83, 7.21, 20.566], [9.426, 0.277, 18.899], [0.425, 5.477, 23.864], [1.37, 2.021, 20.187], [1.471, 8.985, 20.164], [-0.044, 8.96, 18.768], [3.088, 7.227, 22.759], [5.67, 5.478, 23.871], [0.331, 0.24, 20.409], [6.305, 3.382, 15.371], [8.335, 7.228, 22.772], [2.835, 0.273, 20.596], [6.92, 8.978, 22.286], [6.581, 5.515, 20.174], [4.204, 5.479, 22.471], [9.783, 3.73, 24.292], [3.268, 5.53, 14.47], [1.724, 7.23, 24.237], [8.069, 0.214, 20.513], [9.451, 5.48, 22.478], [1.382, 5.44, 20.212], [6.754, 8.932, 20.205], [5.559, 0.026, 19.947], [3.09, 3.728, 22.756], [7.918, 2.042, 18.496], [2.924, 9.054, 18.665], [1.677, 1.979, 22.273], [6.978, 0.68, 16.442], [1.724, 3.724, 24.23], [3.852, 7.045, 18.74], [3.092, 0.227, 22.756], [8.338, 3.729, 22.771], [9.784, 0.228, 24.291], [9.453, 1.98, 22.478], [0.429, 8.974, 23.863], [1.365, 3.875, 15.958], [8.341, 0.228, 22.768], [1.724, 0.225, 24.227], [5.5, 7.389, 20.09], [9.376, 7.225, 18.983], [1.674, 5.483, 22.277], [9.782, 7.225, 24.295], [6.926, 1.983, 22.284], [3.984, 3.872, 16.836], [3.359, 8.85, 16.235], [7.907, 5.594, 18.676], [5.638, 5.928, 15.039], [9.293, 6.987, 16.845], [7.686, 2.453, 16.209], [-0.081, 2.009, 18.683], [7.755, 8.601, 18.49], [8.875, 7.648, 12.155], [5.216, 2.076, 18.615], [3.45, 2.813, 14.268], [2.677, 5.361, 18.674], [0.232, 5.036, 14.013], [10.314, 6.287, 12.671], [8.58, 1.701, 14.814], [1.733, 9.383, 15.362], [0.728, 5.908, 16.226], [4.505, 4.017, 15.171], [8.904, 3.792, 16.82], [8.423, -0.256, 15.45], [6.98, 7.025, 16.727], [3.931, 0.012, 16.771], [0.327, 7.186, 20.442], [2.52, 7.24, 16.936], [1.51, 3.219, 14.15], [9.788, 9.806, 14.162], [4.989, 7.997, 17.265]]}, "run_times": ["melt and quench of 2 cells with the learned potential PET-MAD, 64 runs (171 atoms): 2,318 to 5,538 s each on 4 vCPUs (AMD EPYC, Intel Xeon).", "r²SCAN relaxation, 128 runs (171 atoms): 137 to 704 s each on 16 vCPUs (AMD EPYC, Intel Xeon).", "HSE06 single point, 4 runs (171 atoms): 494 to 1,164 s each on 16 vCPUs (AMD EPYC, Intel Xeon)."]}